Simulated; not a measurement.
{"formula": "Mg6ZrS8", "space_group": "Fm-3m", "property": "phonon spectrum", "method": {"name": "harmonic phonons by finite displacements in r²SCAN", "program": "The DFT code for the forces and phonopy 4.13 for the interpolation, with our own scripts for the force constants and sums", "known_error": "In our tests of r²SCAN on insulators without moments, the highest optical frequency at Γ, without any longitudinal shift, was typically 1.3% from the measured one (91 crystals) and the entropy at 298 K 1.2% (62), with nine in ten within about 6 and 4%, but one soft polar mode was 30% too low."}, "notes": ["The force constants are from frozen waves at 3 distinct wavevectors, on a superlattice that is at least 14 Å across.", "The LO–TO splitting is from Born charges and ε∞ found by perturbation theory with r²SCAN.", "The optical frequencies at Γ are without the shift of the longitudinal modes.", "The sums over the modes are given whether or not the crystal survives to each temperature, and leave out anharmonicity and thermal expansion.", "An instability between the calculated wavevectors could be missed, as could a weak one to a uniform strain.", "The Debye temperature is that of a Debye spectrum with the same mean frequency, and can lie far from the usual one, which rests on the sound waves.", "The dispersion's lines are in the reciprocal axes of the conventional cell, and run from Γ up to the wave that doubles the primitive cell. A point with * is interpolated, which is least sure for the lowest branches, and can make a real mode imaginary. At ζ = 0 the longitudinal modes have their shift for that direction.", "The remaining notes are on the crystal's structure and ground state.", "The gap in r²SCAN is typically 20 to 30% too narrow, by our tests."], "structure": {"cell": {"a": 10.441}, "sites": [["Mg", "24d", 0, 0.25, 0.25], ["Zr", "4a", 0, 0, 0], ["S", "8c", 0.25, 0.25, 0.25], ["S", "24e", 0.2457, 0, 0]], "relaxed_in": "r²SCAN", "starting_structure": "a calculated one, made by putting other elements into a structure from the Materials Project or the Crystallography Open Database and relaxing it with the learned potential PET-OMat"}, "values": {"has_imaginary_modes": false, "highest_frequency_cm-1": 389, "optical_frequencies_at_gamma_cm-1": [96, 96, 96, 115, 115, 115, 170, 170, 170, 173, 173, 173, 188, 188, 188, 195, 195, 195, 197, 197, 223, 223, 223, 251, 251, 251, 251, 251, 251, 257, 257, 292, 292, 292, 301, 301, 301, 332, 353, 353, 353, 360], "highest_longitudinal_frequency_at_gamma_cm-1": 389, "frequencies_at_zone_boundary_cm-1": {"L": [71, 71, 104, 120, 120, 124, 124, 126, 161, 164, 174, 174, 179, 179, 198, 198, 207, 216, 216, 218, 218, 221, 222, 226, 226, 231, 234, 234, 244, 244, 246, 267, 271, 274, 274, 284, 284, 300, 304, 304, 306, 306, 326, 372, 388], "X": [86, 86, 102, 102, 109, 130, 130, 157, 157, 163, 172, 174, 178, 178, 183, 183, 195, 204, 218, 221, 221, 225, 228, 240, 240, 240, 250, 250, 261, 263, 263, 263, 265, 271, 276, 276, 285, 285, 302, 318, 323, 323, 325, 325, 335]}, "dispersion_cm-1": {"(ζ, 0, 0)": {"ζ = 0": [0, 0, 0, 96, 96, 99, 115, 115, 115, 170, 170, 172, 173, 173, 173, 188, 188, 188, 195, 195, 195, 197, 197, 223, 223, 247, 251, 251, 251, 251, 251, 257, 257, 292, 292, 292, 301, 301, 301, 332, 346, 353, 353, 360, 389], "ζ = 1/2*": [61, 61, 86, 97, 97, 122, 122, 136, 152, 165, 165, 171, 173, 177, 177, 183, 183, 197, 198, 206, 220, 220, 226, 226, 230, 246, 248, 248, 249, 255, 255, 262, 267, 281, 283, 283, 284, 291, 291, 319, 342, 342, 342, 344, 371], "ζ = 1": [86, 86, 102, 102, 109, 130, 130, 157, 157, 163, 172, 174, 178, 178, 183, 183, 195, 204, 218, 221, 221, 225, 228, 240, 240, 240, 250, 250, 261, 263, 263, 263, 265, 271, 276, 276, 285, 285, 302, 318, 323, 323, 325, 325, 335]}, "(ζ, ζ, 0)": {"ζ = 0": [0, 0, 0, 96, 96, 99, 115, 115, 115, 170, 170, 172, 173, 173, 173, 188, 188, 188, 195, 195, 195, 197, 197, 223, 223, 247, 251, 251, 251, 251, 251, 257, 257, 292, 292, 292, 301, 301, 301, 332, 346, 353, 353, 360, 389], "ζ = 1/2*": [69, 82, 98, 107, 118, 123, 136, 137, 155, 165, 165, 173, 173, 177, 192, 192, 203, 207, 213, 214, 214, 216, 224, 228, 235, 236, 240, 244, 248, 251, 257, 263, 267, 270, 280, 285, 288, 290, 297, 304, 307, 323, 347, 352, 376], "ζ = 1": [86, 86, 102, 102, 109, 130, 130, 157, 157, 163, 172, 174, 178, 178, 183, 183, 195, 204, 218, 221, 221, 225, 228, 240, 240, 240, 250, 250, 261, 263, 263, 263, 265, 271, 276, 276, 285, 285, 302, 318, 323, 323, 325, 325, 335]}, "(ζ, ζ, ζ)": {"ζ = 0": [0, 0, 0, 96, 96, 99, 115, 115, 115, 170, 170, 172, 173, 173, 173, 188, 188, 188, 195, 195, 195, 197, 197, 223, 223, 247, 251, 251, 251, 251, 251, 257, 257, 292, 292, 292, 301, 301, 301, 332, 346, 353, 353, 360, 389], "ζ = 1/4*": [51, 51, 86, 102, 102, 112, 121, 131, 131, 168, 168, 168, 174, 174, 189, 189, 189, 197, 197, 206, 207, 212, 212, 222, 222, 244, 245, 245, 248, 253, 253, 264, 264, 274, 287, 288, 288, 296, 296, 325, 336, 337, 337, 364, 389], "ζ = 1/2": [71, 71, 104, 120, 120, 124, 124, 126, 161, 164, 174, 174, 179, 179, 198, 198, 207, 216, 216, 218, 218, 221, 222, 226, 226, 231, 234, 234, 244, 244, 246, 267, 271, 274, 274, 284, 284, 300, 304, 304, 306, 306, 326, 372, 388]}}, "density_of_states": {"bin_width_cm-1": 20, "percent_of_modes": [0, 0, 1, 2, 4, 5, 5, 4, 9, 8, 9, 11, 10, 9, 10, 4, 4, 3, 2, 1]}, "mean_frequency_cm-1": 221, "mean_frequency_by_element_cm-1": {"Mg": 214, "Zr": 152, "S": 234}, "debye_temperature_of_the_mean_frequency_K": 423, "widest_gap_cm-1": 0, "zero_point_energy_meV_per_atom": 41.0, "vibrational_free_energy_meV_per_atom": {"50 K": 41, "100 K": 39, "200 K": 26, "298 K": 4, "600 K": -107, "1000 K": -313}, "vibrational_entropy_J_per_K_mol_atoms": {"50 K": 1.3, "100 K": 6.4, "200 K": 17.8, "298 K": 26.3, "600 K": 42.8, "1000 K": 55.4}, "isochoric_heat_capacity_J_per_K_mol_atoms": {"50 K": 3.6, "100 K": 11.9, "200 K": 20.1, "298 K": 22.5, "600 K": 24.3, "1000 K": 24.7}, "isochoric_specific_heat_at_298_K_J_per_g_K": 0.685, "mean_on_site_force_constant_N_per_m": {"Mg": 72, "Zr": 180, "S": 112}, "rms_displacement_along_one_axis_at_298_K_Å": {"Mg": 0.101, "Zr": 0.092, "S": 0.085}, "rms_displacement_along_one_axis_at_0_K_Å": {"Mg": 0.06, "Zr": 0.041, "S": 0.051}}, "ground_state": {"method": "r²SCAN", "program": "dft", "energy_above_hull_meV_per_atom": 17, "magnetic_order": "none"}, "notes_on_the_results": {"notes": ["The zone's boundary is listed only where a wave doubles the cell. The softest mode there has 58% of its kinetic energy on Zr and 33% on S, and moves the atoms mostly across the wavevector. Zr moves furthest.", "The spectrum has no gap wider than 6 cm⁻¹."]}, "run_times": {"this_property": ["r²SCAN single point (15 atoms, 128 k-points): 12 s on 4 vCPUs (AMD EPYC).", "r²SCAN single point, 17 runs: from 11 s (15 atoms, 128 k-points) to 33 s (30 atoms, 64 k-points) on 16 vCPUs (AMD EPYC), summing to 5.9 min.", "r²SCAN DFPT permittivity and Born charges with their ground state (15 atoms, 4×4×4 k-mesh, further k-points of its own for the field's response): 9 s on 16 vCPUs (AMD EPYC).", "phonopy, phonon spectrum and thermal properties from given force constants (15 atoms): 3 s on 4 vCPUs (AMD EPYC).", "phonopy, phonon density of states from given force constants (15 atoms): 2 s on 4 vCPUs (AMD EPYC).", "phonopy, phonon dispersion from given force constants (15 atoms): 2 s on 4 vCPUs (AMD EPYC).", "Together these used 99 vCPU-minutes."]}}